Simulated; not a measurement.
{"formula": "Rb3As2Cl9", "space_group": "P-3m1", "property": "electric field gradients and quadrupole couplings", "method": {"name": "r²SCAN+rVV10", "program": "dft", "known_error": "In our tests on 74 crystals, 83 quadrupole couplings of various elements lay typically 10% from the measured ones, and within 25% four times in five, though small ones can be far off."}, "notes": ["The gradients are for atoms at rest. Vzz is the tensor's principal value of largest size. A coupling is the size of eQVzz/h, for the isotope's tabulated quadrupole moment Q (Stone, IAEA, INDC(NDS)-0833, 2021). A site's number counts its element's sites in the structure's order.", "The remaining notes are on the crystal's structure and ground state.", "The gap of a halide in r²SCAN+rVV10 is typically 25 to 35% too narrow, by our tests."], "values": {"sites": {"Rb1": {"Vzz_1e21_V_per_m2": 0.94, "asymmetry": 0.0, "isotope": "87Rb", "quadrupole_coupling_size_MHz": 3.02, "highest_NQR_line_MHz": 1.51}, "Rb2": {"Vzz_1e21_V_per_m2": -0.55, "asymmetry": 0.0, "isotope": "87Rb", "quadrupole_coupling_size_MHz": 1.78, "highest_NQR_line_MHz": 0.889}, "As": {"Vzz_1e21_V_per_m2": -3.95, "asymmetry": 0.0, "isotope": "75As", "quadrupole_coupling_size_MHz": 29.7, "highest_NQR_line_MHz": 14.9}, "Cl1": {"Vzz_1e21_V_per_m2": 13.6, "asymmetry": 0.02, "Vzz_axis": "towards a neighbouring As", "isotope": "35Cl", "quadrupole_coupling_size_MHz": 26.9, "highest_NQR_line_MHz": 13.4}, "Cl2": {"Vzz_1e21_V_per_m2": 17.9, "asymmetry": 0.01, "Vzz_axis": "towards a neighbouring As", "isotope": "35Cl", "quadrupole_coupling_size_MHz": 35.3, "highest_NQR_line_MHz": 17.7}}}, "structure": {"cell": {"a": 7.143, "c": 8.752}, "sites": [["Rb", "1a", 0, 0, 0], ["Rb", "2d", "1/3", "2/3", 0.3229], ["As", "2d", "1/3", "2/3", 0.8086], ["Cl", "3e", 0.5, 0, 0], ["Cl", "6i", 0.1742, 0.8258, 0.6645]], "relaxed_in": "r²SCAN+rVV10", "starting_structure": "a calculated one, made by putting other elements into a structure from the Materials Project or the Crystallography Open Database and relaxing it with the learned potential PET-OMat"}, "ground_state": {"method": "r²SCAN+rVV10", "program": "dft", "energy_above_hull_meV_per_atom": 0, "magnetic_order": "none"}, "notes_on_the_results": {"notes": ["By Löwdin's projections, Cl1's p orbital along the axis of Vzz holds 1.65 electrons, and the two across it 1.95 each on average; Cl2's p orbital along the axis of Vzz holds 1.56 electrons, and the two across it 1.94 each on average. These counts move charge from anions to cations, so they compare only between sites with like neighbours, and to about 0.03 electron. In our tests such counts followed large changes of a gradient, but not always those of about 10%."]}, "run_times": {"this_property": ["r²SCAN+rVV10 single point with electric field gradients (14 atoms, 135 k-points): 36 s on 4 vCPUs (Intel Xeon).", "r²SCAN+rVV10 single point (14 atoms, 135 k-points): 44 s on 4 vCPUs (Intel Xeon).", "Together these used 5.3 vCPU-minutes."]}}